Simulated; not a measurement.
{"formula": "CuGaTe2", "space_group": "I-42d", "property": "the gap, split-off energies, and Rashba and valley splittings of an insulator", "method": {"name": "a study of the band edges with spin–orbit coupling, starting from the crystal as relaxed in r²SCAN+rVV10", "program": "dft", "settings": {"functional": "r2SCAN"}, "run_in": "r²SCAN with spin–orbit coupling", "as_run": ["The DFT code calculated the crystal again in r²SCAN with spin–orbit coupling, self-consistently and with no atom moved."], "in_general": "The DFT code finds the band edges self-consistently with spin–orbit coupling, on the ground state's structure. A Rashba or other linear coefficient is half the slope at which the spins' branches part, from where time reversal joins them. In r²SCAN, split-off energies lie typically 5% under the measurements in Carrier and Wei (arXiv:cond-mat/0403409). One giant Rashba splitting matches Sakano's photoemission (arXiv:1205.3005). The gaps are too narrow. The DFT code gives the levels and spins. Our own scripts take their differences and slopes, and take the crystal field out of a split-off energy by Hopfield's model."}, "notes": ["The DFT code calculated the crystal again in r²SCAN with spin–orbit coupling, self-consistently and with no atom moved."], "values": {"band_gap_with_spin–orbit_coupling_in_r²SCAN_in_eV": 0.61, "split-off_energy_of_the_valence_edge_in_r²SCAN_in_eV": 0.56, "spin_splitting_at_the_valence_edge_in_r²SCAN_in_meV": 1, "linear_coefficient_of_the_valence_edge's_spin_splitting_in_r²SCAN_in_eV_Å": 0.1, "share_of_Rashba's_pattern_in_the_valence_edge's_spins_in_r²SCAN_in_%": 0, "share_of_the_valence_edge's_spins_on_one_axis_in_r²SCAN_in_%": 50, "overall_share_of_the_valence_edge's_spins_on_one_axis_in_r²SCAN_in_%": 50, "split-off_energy_of_the_conduction_edge_in_r²SCAN_in_eV": null, "spin_splitting_at_the_conduction_edge_in_r²SCAN_in_meV": 0, "linear_coefficient_of_the_conduction_edge's_spin_splitting_in_r²SCAN_in_eV_Å": 0.0, "share_of_Rashba's_pattern_in_the_conduction_edge's_spins_in_r²SCAN_in_%": 0, "share_of_the_conduction_edge's_spins_on_one_axis_in_r²SCAN_in_%": null, "overall_share_of_the_conduction_edge's_spins_on_one_axis_in_r²SCAN_in_%": null, "valley_splitting_of_the_valence_edge_in_r²SCAN_in_meV": 0}, "structure": {"cell": {"a": 6.002, "c": 11.954}, "sites": [["Cu", "4a", 0, 0, 0], ["Ga", "4b", 0, 0, 0.5], ["Te", "8d", 0.2382, 0.25, 0.125]], "relaxed_in": "r²SCAN+rVV10", "starting_structure": "a calculated one from the Materials Project"}, "notes_on_the_results": {"notes": ["Band gap with the coupling: 0.61 eV, direct, at Γ, against 0.79 eV without it.", "Without the coupling, the valence edge at Γ has three levels within 46 meV. With it, the second pair of levels there lies 28 meV lower than the first, and the third 575 meV lower. That fits one threefold level which the crystal field has split, with a split-off energy of 560 meV, though the levels' orbitals weren't examined.", "Without the coupling, the conduction edge isn't a threefold level that lies clear of the other bands, so it gets no split-off energy.", "Spins at the valence edge: the band's two branches lie within 1 meV of each other. Near Γ they part by 2αk, with a linear coefficient α of 0.10 eV Å across [0 0 1] and next to nothing along it. The spins turn the opposite way to k as k goes round the point, in Dresselhaus's pattern. Their component along any one axis makes up at most 50% of their squared length, with each direction of k weighted by its splitting squared. By the same measure, Rashba's pattern makes up 0%.", "Spins at the conduction edge: the band's two branches lie within 1 meV of each other. Near Γ they have no splitting that is linear in k, or one with a coefficient under 0.05 eV Å."]}, "run_times": {"this_calculation": ["r²SCAN single point, 2 runs (8 atoms): 11 s (75 k-points) and 11 s (200 k-points) on 4 vCPUs (AMD EPYC).", "r²SCAN single point with band energies, 2 runs (8 atoms, 5×5×5 k-mesh): 10 s (bands at 3 k-points) and 25 s (bands at 70 k-points) on 4 vCPUs (AMD EPYC).", "r²SCAN+SOC single point with band energies (8 atoms, 75 k-points, with a search for the band edges over many further k-points): 56 s on 16 vCPUs (AMD EPYC).", "Together these used 19 vCPU-minutes."]}}